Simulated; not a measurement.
{"formula": "Cs3TlMn2Br8", "space_group": "P-3m1", "property": "magnetic ground state among collinear orders", "method": {"name": "r²SCAN+U+rVV10 (U = 1.7 eV on Mn)", "program": "dft", "known_error": "On oxides and halides with a U in our tests, it told rightly whether a magnet has a net moment or is an antiferromagnet in 158 of 184, missed measured ordered moments by 0.3 μB on average, and gave an order to 10 of 11 that really have none. Its competing phases and elements may have used any of our builds. Put on one zero, their energies agreed within 0.13 meV per atom in nine of ten, but about one magnetic run in fifty ended in another state."}, "notes": ["The moments are spins alone, and a site's is that within a sphere whose radius is about 0.4 of its atom's shortest bond.", "The values with spin–orbit coupling rest on a further run, with no atom moved and the spins started along c. All the others leave it out.", "In our tests on five chlorides and bromides, the gap in r²SCAN with a U was up to 1.5 eV too narrow.", "With spin–orbit coupling a gap in r²SCAN+U+rVV10 is usually too narrow, so it needn't be nearer the real one than the gap without."], "caution": "Some of these results are doubtful; see the notes after them.", "values": {"magnetic_order": "antiferromagnetic", "kind_of_order_is_decided_in_this_method": true, "net_moment_μB_per_formula_unit": 0.0, "site_moments_μB": {"Mn": [4.37, -4.37]}, "with_spin_orbit": {"sizes_of_spin_moments_μB": {"Mn": 4.37}}, "without_it_on_the_same_k_points": {"sizes_of_spin_moments_μB": {"Mn": 4.37}}, "list_of_orders": [{"order": "spins opposed in 2/3 of the Mn–Mn pairs at 5.88 Å and 1/3 at 7.94 Å", "energy_meV_per_magnetic_atom": -1.5}, {"order": "spins opposed in 1/3 of the Mn–Mn pairs at 5.88 Å and 1/3 at 7.94 Å", "energy_meV_per_magnetic_atom": -1.5}, {"order": "the ground state's order (spins opposed in all of the Mn–Mn pairs at 5.88 Å and all at 7.94 Å)", "energy_meV_per_magnetic_atom": -1.4}, {"order": "spins opposed in none of the Mn–Mn pairs at 5.88 Å and all at 7.94 Å", "energy_meV_per_magnetic_atom": -1.2}, {"order": "parallel spins", "energy_meV_per_magnetic_atom": 0}]}, "structure": {"cell": {"a": 7.866, "c": 10.251}, "sites": [["Cs", "1a", 0, 0, 0], ["Cs", "2d", "1/3", "2/3", 0.3914], ["Tl", "1b", 0, 0, 0.5], ["Mn", "2d", "1/3", "2/3", 0.8177], ["Br", "2d", "1/3", "2/3", 0.0558], ["Br", "6i", 0.1689, 0.8311, 0.7064]], "relaxed_in": "r²SCAN+U+rVV10 (U = 1.7 eV on Mn)", "starting_structure": "a calculated one from the Alexandria database"}, "ground_state": {"method": "r²SCAN+U+rVV10", "program": "dft", "energy_above_hull_meV_per_atom": 79}, "notes_on_the_results": {"notes": ["By their coarse meshes of k-points, the list's energies can be several meV off.", "Spins are opposed in all of the Mn–Mn pairs at 5.88 Å and in none at 7.87 Å. The spins form alternating (001) layers, 3.7 to 6.5 Å apart.", "This is the lowest state found from eight collinear starts. The list's distances and energies, per Mn, are from rougher runs with fewer k-points, on the structure relaxed from parallel spins. With the full k-points, and relaxed only where that promised a gain, this state lies 1.4 meV per Mn below parallel spins. Relaxing this order promised next to no gain, so its structure is the one to which the parallel start relaxed. The order that is lowest in the list has no final run to set against this one, so the pattern of the opposed spins is in doubt. The list leaves out further states, from −1.0 up."]}}